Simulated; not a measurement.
{"material": "amorphous Fe₄₅B₂₉W₁₄Mn₁₂", "nominal_atomic_percent": {"B": 29.0, "Fe": 45.0, "Mn": 12.0, "W": 14.0}, "how_its_cells_were_made": "The learned potential PET-OMat-S 1.0 cooled 4 melts of about 100 atoms (starting temperature 3500 to 4000 K) at 97 to 110 K/ps, with its pressure corrected to DFT's, to 45% of their starting temperature, and then to 300 K in a few ps. VASP, in r²SCAN at one k-point, with collinear spin from a ferromagnetic start, then relaxed each glass's atoms and volume at 0 K. So fast a quench leaves more disorder than a real glass has, and the composition may really crystallise or unmix.", "cell": "Number 2 of 3. One cell's values scatter about the glass's.", "atoms_in_the_cell": {"B": 30, "Fe": 46, "Mn": 12, "W": 14}, "structure": {"method": "A learned potential's quench, relaxed in r²SCAN by VASP.", "cubic_cell_side_angstrom": 10.275, "positions_angstrom": {"B": [[3.11, 3.28, 7.79], [6.02, 5.37, 8.46], [9.61, 1.44, 5.8], [2.89, 6.78, 5.54], [1.12, 9.01, 0.33], [5.79, 7.94, 5.25], [3.17, 0.66, 1.61], [6.18, 7.98, 1.13], [1.39, 5.55, 2.58], [5.56, 0.81, 5.98], [2.48, 10.24, 0.19], [3.91, 3.06, 9.4], [1.5, 9.56, 4.06], [7.69, 7.85, 8.15], [9.3, 3.99, 7.36], [2.4, 5.08, 1.15], [0.57, 2.59, 2.13], [7.85, 2.89, 0.75], [2.04, 4.6, 7.31], [5.5, 4.21, 5.67], [9.83, 6.2, 10.19], [5.64, 5.52, 2.62], [0.27, 9.35, 7.5], [10.0, 7.49, 5.03], [4.68, 0.68, 4.41], [3.69, 6.04, 0.34], [1.79, 2.51, 4.54], [8.77, 0.43, 2.9], [8.41, 1.26, 4.48], [3.63, 6.81, 9.01]], "Fe": [[10.26, 8.01, 9.16], [1.48, 7.26, 3.87], [2.68, 4.71, 9.39], [9.27, 9.68, 5.73], [5.87, 5.96, 0.5], [9.17, 9.89, 0.64], [4.8, 6.18, 4.92], [9.76, 2.04, 0.51], [5.78, 7.52, 8.85], [1.08, 2.98, 8.66], [7.15, 3.86, 7.1], [8.44, 4.93, 0.89], [8.5, 9.71, 8.34], [7.11, 1.15, 1.76], [4.27, 7.82, 6.89], [7.7, 8.94, 2.23], [0.9, 5.9, 5.84], [3.01, 1.26, 8.48], [2.42, 3.47, 2.66], [9.41, 1.92, 7.72], [7.56, 6.5, 2.25], [2.16, 6.7, 7.62], [6.3, 3.76, 9.72], [4.57, 1.99, 2.61], [3.71, 10.24, 6.35], [0.92, 0.45, 1.8], [4.8, 1.41, 0.15], [1.48, 8.44, 6.02], [6.49, 9.73, 0.11], [2.74, 0.81, 3.67], [2.25, 2.25, 0.54], [9.87, 9.0, 3.47], [8.97, 5.49, 6.0], [0.22, 1.28, 3.99], [7.53, 1.09, 6.6], [9.37, 7.62, 7.0], [9.62, 5.99, 3.57], [2.56, 4.83, 4.7], [1.76, 6.86, 10.26], [8.92, 3.55, 9.33], [0.5, 4.42, 0.91], [8.77, 3.19, 5.34], [6.81, 8.92, 6.67], [4.21, 8.16, 0.3], [5.73, 7.53, 3.2], [0.38, 3.94, 3.82]], "Mn": [[10.2, 7.46, 1.57], [6.44, 3.63, 2.03], [2.4, 8.83, 2.03], [2.57, 8.97, 8.53], [4.59, 4.14, 3.69], [0.78, 3.32, 6.22], [7.94, 7.6, 4.68], [4.23, 4.02, 0.98], [0.35, 5.37, 8.39], [8.01, 7.66, 0.04], [8.75, 2.77, 2.77], [6.62, 6.38, 6.6]], "W": [[5.34, 10.06, 8.25], [1.39, 0.75, 6.38], [8.11, 5.75, 8.64], [3.71, 8.65, 4.42], [7.13, 5.01, 4.28], [0.66, 0.43, 9.2], [4.26, 5.18, 7.25], [6.42, 2.44, 4.55], [5.27, 2.35, 7.66], [4.99, 9.77, 2.26], [7.4, 1.49, 9.28], [6.75, 9.95, 4.3], [3.69, 2.52, 5.53], [3.52, 6.39, 2.53]]}}, "density": {"method": "The volume that VASP's r²SCAN gave after the learned potential's quench.", "known_error": "Against 31 measured amorphous metals it was 3% high on average, and its root-mean-square error in a change was 9%.", "g_per_cm3": 9.38}}